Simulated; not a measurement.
{"formula": "Ba2CuPuO6", "space_group": "I4/m", "property": "magnetic ground state among collinear orders", "method": {"name": "r²SCAN", "program": "dft", "known_error": "On insulators without a U in our tests, it told rightly whether a magnet has a net moment or is an antiferromagnet in 124 of 135, missed measured ordered moments by 0.4 μB on average, and gave an order to 9 of 22 that really have none."}, "notes": ["The moments are spins alone, and a site's is that within a sphere whose radius is about 0.4 of its atom's shortest bond.", "A label such as O2 counts that element's sites, in the structure's order.", "The values with spin–orbit coupling rest on a further run, with no atom moved and the spins started along c. All the others leave it out.", "With spin–orbit coupling a gap in r²SCAN is usually too narrow, so it needn't be nearer the real one than the gap without."], "caution": "Some of these results are doubtful; see the notes after them.", "structure": {"cell": {"a": 5.744, "c": 8.796}, "sites": [["Ba", "4d", 0, 0.5, 0.25], ["Cu", "2a", 0, 0, 0], ["Pu", "2b", 0, 0, 0.5], ["O", "4e", 0, 0, 0.2779], ["O", "8h", 0.2212, 0.2611, 0]], "relaxed_in": "r²SCAN", "starting_structure": "a calculated one, made by putting other elements into a structure from the Materials Project or the Crystallography Open Database and relaxing it with the learned potential PET-OMat"}, "values": {"magnetic_order": "antiferromagnetic", "kind_of_order_is_decided_in_this_method": false, "net_moment_μB_per_formula_unit": 0.0, "site_moments_μB": {"Cu": [0.6, -0.6], "Pu": [0.19, -0.19], "O2": [0.05, -0.05]}, "with_spin_orbit": {"sizes_of_spin_moments_μB": {"Cu": 0.6, "Pu": 0.19}}, "without_it_on_the_same_k_points": {"sizes_of_spin_moments_μB": {"Cu": 0.6, "Pu": 0.19}}, "list_of_orders": [{"order": "the ground state's order (spins opposed in none of the Cu–Pu pairs at 4.06 Å, all at 4.40 Å and none of the Cu–Cu pairs at 5.74 Å)", "energy_meV_per_magnetic_atom": -0.2}, {"order": "parallel spins", "energy_meV_per_magnetic_atom": 0}, {"order": "spins opposed in none of the Cu–Pu pairs at 4.06 Å, half at 4.40 Å and none of the Cu–Cu pairs at 5.74 Å", "energy_meV_per_magnetic_atom": 0.0}]}, "ground_state": {"method": "r²SCAN", "program": "dft", "energy_above_hull_meV_per_atom": 5}, "notes_on_the_results": {"notes": ["By their coarse meshes of k-points, the list's energies can be several meV off.", "The magnetic order is undecided, since the lowest states are too close to rank with confidence. One of them has a net moment of 1.0 μB per formula unit, and the values are for another. Spins are parallel out to 5.74 Å, and opposed in all of the Cu–Cu pairs at 5.99 Å and in none at 8.12 Å. The spins form alternating (001) layers, 4.4 Å apart. The pairs that O bridges at over 140° are Cu–O–Pu at 4.06 Å (171°), all parallel; and Cu–O–Pu at 4.40 Å (180°), all opposed.", "This is the lowest state found from seven collinear starts. The list's distances and energies, per Cu, are from rougher runs with fewer k-points, on the structure relaxed from parallel spins. With the full k-points, and relaxed only where that promised a gain, this state lies 0.4 meV per Cu below parallel spins. Relaxing this order promised next to no gain, so its structure is the one to which the parallel start relaxed. The list leaves out further states, from +19.9 up.", "Without a U, the gap in r²SCAN of a compound with moments on an open d shell can be several times too narrow."]}}